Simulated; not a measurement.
{"material": "amorphous Zr₆₀Hf₂₅Al₁₅ oxide", "family": "amorphous high-κ oxides", "design": {"base": "Zr", "second": "Al", "second_percent": 15, "third": "Hf", "third_percent": 25, "fourth": null, "fourth_percent": 0, "nitrogen": 0}, "nominal_atomic_percent": {"Al": 5.13, "Hf": 8.55, "O": 65.81, "Zr": 20.51}, "method": "One cell of this glass, which learned potentials quenched from the melt and DFT then relaxed. One cell's values scatter about the glass's. Springs kept the hot anions from pairing. So fast a quench leaves more disorder than a real glass has, and the composition may really crystallise or unmix. VASP then calculated the cells in r²SCAN+rVV10 at one k-point, without spin. A cell counts as relaxed if no force is over 0.15 eV/Å. A learned potential proposes how the ions follow a strain or a field, and directions in which it slides are pinned. That can leave one cell's modulus a fifth too high. The moduli are Voigt's averages, an upper bound. Neighbours are counted within 1.32 times the cation's usual distance to its three nearest anions, and their means are over the cations. The mean bond length averages each kind of bond's median. The formation energy is from the elements' crystals and molecules, whose runs had their own cutoff and k-meshes, with no correction. The electrons' responses are plain r²SCAN's. The spectrum is of independent electrons on a finer mesh, with the empty bands raised by HSE06's shift. Tauc's line is fitted where α is 30,000 to 200,000 per cm, and no gap is given where it ends well below the cells' lowest transitions. The index is at 633 nm, from ε∞ in a finite field, with that spectrum's dispersion.", "check_against_measurements": {"summary": "Against measurements on dense films and bulk glasses of oxides and oxynitrides, this method's mean error, and its root-mean-square error in a change, were: density 1% low and 5% (45 cases); Young's modulus 18% low and 21% (29 cases); index 1% high and 3% (34 cases); dielectric constant κ 3% low and 37% (76 cases); Tauc gap 13% low and 23% (31 cases, and 1 with no value). Over amorphous materials of all sorts, they were 1% high and 2% for 50 bond lengths, and 1% high and 13% for 53 coordination numbers. No formation energy or thermal conductivity was compared.", "properties": {"density": {"bar": "met", "least_change_taken_as_resolved": "12%"}, "Young's modulus": {"bar": "missed, with an error in a change of 21% (23% among films), against a bar of 11% and 64% for predicting no change", "least_change_taken_as_resolved": "26%"}, "refractive index": {"bar": "missed, with an error in a change of 4.1% among films, against a bar of 3.5% and 19% for predicting no change", "least_change_taken_as_resolved": "7%"}, "dielectric constant κ": {"bar": "missed, with an error in a change of 37% (45% among films), against a bar of 15% and 90% for predicting no change", "least_change_taken_as_resolved": "57%"}, "Tauc gap": {"bar": "missed, with an error in a change of 23%, against a bar of 9% and 39% for predicting no change", "least_change_taken_as_resolved": "26%"}, "mean bond length": {"bar": "missed, with an error in a change of 2.7% among films, against a bar of 2% and 22% for predicting no change", "least_change_taken_as_resolved": "4%"}, "mean coordination number": {"bar": "missed, with an error in a change of 13% (15% among films), against a bar of 10% and 69% for predicting no change", "least_change_taken_as_resolved": "17%"}}}, "known_limit": "In the comparison with measurements, five of nine films with much La or Zr had a calculated κ of 1.6 to 1.8 times the measured one, though two of LaLuO₃ had a third too little. So a rise in κ that comes from adding either may not be real.", "atoms_in_the_cell": {"Al": 6, "Hf": 8, "O": 65, "Zr": 20}, "density_g_per_cm3": 6.22, "youngs_modulus_gpa": 160.053, "mean_coordination": 6.294, "mean_bond_length_angstrom": 2.093, "formation_energy_ev_per_atom": -3.599, "bulk_modulus_gpa": 136.607, "shear_modulus_gpa": 61.336, "failures": [], "structure_from_the_learned_potential": {"cubic_cell_side_angstrom": 10.612, "positions_angstrom": {"Al": [[0.642, 10.137, 6.754], [3.062, 4.178, 8.043], [9.905, 10.201, 10.277], [5.983, 3.221, 6.799], [5.038, 9.826, 1.092], [8.791, 2.806, 4.958]], "Hf": [[3.74, 4.145, 5.074], [2.367, 6.859, 2.821], [4.468, 0.235, 6.19], [8.044, 10.055, 5.921], [4.363, 1.498, 9.653], [6.579, 7.082, 0.659], [6.254, 4.328, 9.468], [9.282, 4.095, 10.583]], "O": [[1.748, 0.375, 2.651], [4.703, 8.722, 6.341], [9.613, 6.425, 6.631], [2.323, 8.277, 8.667], [5.974, 2.33, 8.51], [9.536, 6.056, 9.409], [3.734, 0.063, 4.272], [10.102, 3.617, 6.02], [7.145, 10.559, 7.849], [3.656, 8.902, 2.153], [8.686, 5.921, 4.098], [7.872, 2.552, 0.677], [8.494, 7.49, 1.432], [3.58, 5.291, 3.464], [1.053, 0.155, 10.169], [4.765, 2.247, 5.959], [0.896, 1.231, 7.406], [1.626, 7.727, 0.692], [5.045, 5.736, 10.431], [6.343, 8.784, 2.117], [10.501, 3.75, 8.835], [2.332, 3.658, 6.52], [6.064, 7.108, 4.657], [7.123, 8.149, 7.014], [3.243, 7.943, 4.407], [9.56, 1.011, 9.181], [4.865, 4.386, 7.832], [5.156, 3.085, 0.229], [4.69, 7.283, 8.267], [4.327, 0.087, 8.215], [6.154, 10.227, 5.054], [3.606, 5.988, 6.166], [9.973, 8.595, 9.518], [2.459, 2.706, 4.178], [2.863, 5.798, 1.135], [5.355, 0.612, 2.253], [2.806, 2.682, 9.05], [8.083, 3.426, 8.997], [10.341, 9.416, 1.295], [5.886, 0.155, 10.254], [7.18, 5.61, 7.88], [0.111, 2.79, 0.694], [0.87, 8.229, 3.237], [8.737, 1.174, 5.579], [2.516, 10.006, 6.403], [2.673, 3.13, 1.654], [8.265, 10.411, 0.353], [7.675, 3.358, 3.651], [3.503, 0.446, 0.615], [8.89, 8.792, 4.3], [5.732, 4.645, 5.468], [7.697, 3.411, 6.368], [9.631, 9.401, 7.086], [4.911, 8.41, 10.538], [5.019, 3.098, 3.042], [7.504, 5.236, 0.212], [10.383, 5.272, 1.276], [5.919, 5.819, 2.222], [0.566, 0.31, 5.109], [7.275, 7.971, 9.57], [10.379, 2.787, 3.764], [0.926, 5.687, 3.653], [7.997, 0.61, 3.019], [2.457, 5.535, 8.877], [0.982, 8.242, 5.872]], "Zr": [[1.891, 9.665, 4.302], [2.851, 7.846, 6.822], [5.682, 6.496, 6.673], [0.814, 3.774, 2.396], [0.957, 2.329, 5.569], [8.814, 7.663, 8.115], [1.853, 9.751, 1.083], [10.213, 7.201, 0.415], [9.074, 4.547, 7.483], [3.54, 1.53, 2.664], [5.806, 9.088, 8.615], [5.118, 8.77, 3.972], [6.893, 5.292, 3.858], [7.617, 1.229, 9.494], [10.165, 7.128, 4.668], [8.474, 9.481, 2.272], [6.865, 2.023, 2.319], [4.331, 4.521, 1.559], [3.248, 6.955, 9.927], [0.804, 2.032, 9.299]]}}, "structure_relaxed_by_dft": {"cubic_cell_side_angstrom": 10.594, "positions_angstrom": {"Al": [[0.642, 10.103, 6.743], [3.05, 4.173, 8.022], [9.886, 10.185, 10.267], [5.962, 3.227, 6.775], [5.02, 9.812, 1.082], [8.765, 2.812, 4.956]], "Hf": [[3.717, 4.144, 5.063], [2.381, 6.851, 2.821], [4.46, 0.239, 6.18], [8.044, 10.032, 5.9], [4.37, 1.5, 9.64], [6.57, 7.071, 0.655], [6.247, 4.341, 9.435], [9.266, 4.069, 10.576]], "O": [[1.75, 0.373, 2.646], [4.702, 8.716, 6.335], [9.598, 6.411, 6.62], [2.314, 8.281, 8.663], [5.954, 2.334, 8.479], [9.524, 6.036, 9.389], [3.732, 0.066, 4.269], [10.086, 3.607, 6.023], [7.131, 10.549, 7.825], [3.646, 8.874, 2.157], [8.68, 5.9, 4.086], [7.881, 2.548, 0.687], [8.476, 7.479, 1.436], [3.591, 5.29, 3.449], [1.046, 0.152, 10.156], [4.739, 2.254, 5.938], [0.904, 1.213, 7.394], [1.622, 7.708, 0.688], [5.041, 5.733, 10.404], [6.325, 8.773, 2.103], [10.486, 3.73, 8.835], [2.315, 3.638, 6.509], [6.053, 7.105, 4.642], [7.112, 8.138, 6.993], [3.238, 7.937, 4.411], [9.55, 1.009, 9.168], [4.846, 4.39, 7.807], [5.172, 3.076, 0.228], [4.672, 7.269, 8.25], [4.328, 0.092, 8.203], [6.152, 10.224, 5.049], [3.578, 5.972, 6.154], [9.945, 8.577, 9.517], [2.427, 2.722, 4.142], [2.854, 5.783, 1.13], [5.342, 0.597, 2.255], [2.818, 2.68, 9.035], [8.067, 3.414, 8.988], [10.325, 9.403, 1.302], [5.88, 0.153, 10.239], [7.163, 5.612, 7.871], [0.123, 2.771, 0.704], [0.871, 8.208, 3.218], [8.728, 1.179, 5.576], [2.519, 9.993, 6.392], [2.686, 3.118, 1.624], [8.247, 10.402, 0.358], [7.639, 3.346, 3.659], [3.503, 0.427, 0.608], [8.874, 8.773, 4.3], [5.71, 4.643, 5.456], [7.676, 3.425, 6.358], [9.613, 9.386, 7.082], [4.893, 8.398, 10.515], [5.001, 3.085, 3.038], [7.499, 5.232, 0.201], [10.358, 5.255, 1.287], [5.921, 5.8, 2.207], [0.553, 0.293, 5.095], [7.259, 7.958, 9.553], [10.341, 2.791, 3.759], [0.94, 5.672, 3.664], [7.99, 0.611, 3.027], [2.441, 5.531, 8.855], [0.975, 8.243, 5.872]], "Zr": [[1.887, 9.646, 4.293], [2.846, 7.835, 6.815], [5.667, 6.497, 6.658], [0.828, 3.754, 2.396], [0.94, 2.311, 5.553], [8.799, 7.647, 8.109], [1.842, 9.729, 1.083], [10.198, 7.173, 0.422], [9.069, 4.541, 7.484], [3.533, 1.528, 2.656], [5.792, 9.077, 8.595], [5.115, 8.775, 3.959], [6.877, 5.289, 3.854], [7.607, 1.226, 9.465], [10.16, 7.093, 4.664], [8.468, 9.464, 2.276], [6.856, 2.015, 2.316], [4.33, 4.511, 1.548], [3.236, 6.945, 9.912], [0.817, 2.02, 9.283]]}}, "run_times": ["melt and quench on the learned potential PET-MAD-S 1.6 (with VASP's single points, to correct its pressure), 6 runs (97 to 100 atoms): 5,636 to 7,141 s each on 4 vCPUs (AMD EPYC, Intel Xeon).", "r²SCAN+rVV10 relaxation in VASP, 6 runs (97 to 100 atoms): 301 to 1,081 s each on 16 vCPUs (AMD EPYC).", "r²SCAN response to a field in VASP, 4 runs (99 to 100 atoms): 889 to 1,999 s each on 16 vCPUs (AMD EPYC, Intel Xeon).", "r²SCAN+rVV10 force constants in VASP, 4 runs (99 to 100 atoms): 461 to 961 s each on 16 vCPUs (AMD EPYC, Intel Xeon).", "r²SCAN+rVV10 elastic constants in VASP, 6 runs (97 to 100 atoms): 634 to 1,203 s each on 16 vCPUs (AMD EPYC, Intel Xeon).", "HSE06 levels in VASP, 4 runs (99 to 100 atoms): 193 to 372 s each on 16 vCPUs (AMD EPYC, Intel Xeon).", "r²SCAN optical spectrum in VASP, 4 runs (99 to 100 atoms): 485 to 941 s each on 16 vCPUs (AMD EPYC, Intel Xeon)."]}